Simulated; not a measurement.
{"formula": "ScGaCr2O6", "space_group": "R3", "property": "band gap and magnetic moments under pressure", "method": {"name": "r²SCAN+U (U = 1 eV on Cr), from cells of slightly less and more volume with the shape and atoms relaxed, at 0 K", "program": "dft", "known_error": "In our tests of r²SCAN on nine mostly stiff crystals without moments, the gap's dE/d ln V was on average 1.0 eV from the measured one and its dE/dP 7 meV per GPa, though a soft crystal's error per GPa can be many times that, and those tests say nothing of a magnet's slopes."}, "notes": ["The remaining notes are on the crystal's structure and ground state.", "In our tests on oxides, the gap in r²SCAN with a U missed measured ones by 0.5 eV on average, and was about as often too wide as too narrow.", "r²SCAN+U can choose the wrong magnetic order, or give one to a crystal that really has none."], "values": {"gap_slope_with_pressure_meV_per_GPa": 11.7, "gap_slope_with_log_volume_eV": -2.57, "least_direct_gap_slope_with_log_volume_eV": -2.57, "log_moment_slope_with_log_volume": 0.18, "hydrostatic_bulk_modulus_GPa": 220}, "structure": {"cell": {"a": 5.079, "c": 13.655}, "sites": [["Sc", "3a", 0, 0, 0], ["Ga", "3a", 0, 0, 0.4956], ["Cr", "3a", 0, 0, 0.291], ["Cr", "3a", 0, 0, 0.7926], ["O", "9b", 0.0033, 0.3103, 0.8868], ["O", "9b", 0.0204, 0.7155, 0.39]], "relaxed_in": "r²SCAN+U (U = 1 eV on Cr)", "starting_structure": "a calculated one from the Alexandria database"}, "ground_state": {"method": "r²SCAN+U", "program": "dft", "energy_above_hull_meV_per_atom": 38, "band_gap_eV": 2.84, "magnetic_order": "ferromagnetic"}, "notes_on_the_results": {"notes": ["With 2% less and more volume (steps of 0.02 in ln V), and the shape and atoms relaxed, in the same magnetic order, the pressure changes by +4.59 and −4.21 GPa, which is a bulk modulus of 220 GPa. Each 1% of volume changes a by 0.29% and c by 0.42%.", "The r²SCAN+U gap changes by +51 meV when squeezed and by −51 meV when stretched, so dE/d ln V is −2.57 eV and dE/dP is 11.7 meV per GPa.", "The gap stays direct, so the least direct gap has nearly the same slope.", "The integral of the spin density's size, which is 0.63 μB per atom, changes by −0.35% when squeezed and by +0.37% when stretched, so d ln m/d ln V is 0.18. The net moment doesn't change."]}, "run_times": {"this_property": ["r²SCAN+U relaxation in a fixed cell, 5 runs (10 atoms, 432 k-points, spin-polarised): from 14 s (1 step) to 23 s (5 steps) on 16 vCPUs (AMD EPYC), summing to 88 s.", "r²SCAN+U single point with band energies, 3 runs (10 atoms, 432 k-points, bands at 40 k-points, spin-polarised): 11 to 12 s each on 16 vCPUs (AMD EPYC), summing to 34 s.", "Together these used 33 vCPU-minutes."]}}